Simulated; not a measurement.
{"formula": "Li3Zr4F19", "space_group": "P-1", "property": "spin–orbit splittings at the band edges", "method": {"name": "r²SCAN with spin–orbit coupling", "program": "dft", "known_error": "In our tests on 11 semiconductors with no atom heavier than tellurium, r²SCAN's split-off energies were typically 5% under the measured ones (in Carrier and Wei, arXiv:cond-mat/0403409), while its gaps are usually too narrow, and its spin splittings have had only one test against measurement (Sakano et al., arXiv:1205.3005)."}, "notes": ["The bands, and so the gap, were made self-consistent with spin–orbit coupling, with no atom moved.", "The crystal has an inversion, which with time reversal keeps every level twofold, so no band's spins are split.", "Coordinates of k are in the reciprocal axes of the conventional cell.", "The remaining notes are on the crystal's structure and ground state.", "The gap of a halide in r²SCAN is typically 25 to 35% too narrow, by our tests."], "values": {"r²SCAN_gap_without_the_coupling_eV": 6.59, "r²SCAN_gap_with_the_coupling_eV": 6.59, "valence_top_at": "zone-boundary point k = (0, 0, 0.5)", "conduction_bottom_at": "zone-boundary point k = (0, 0.5, 0)", "valence_spin_splitting_meV": 0, "valence_spin_splitting_coefficient_α_eV_Å": 0, "conduction_spin_splitting_meV": 0, "conduction_spin_splitting_coefficient_α_eV_Å": 0}, "structure": {"cell": {"a": 5.415, "b": 10.793, "c": 12.726, "alpha": 107.3, "beta": 92.37, "gamma": 103.09}, "sites": [["Li", "2i", 0.0235, 0.3408, 0.4422], ["Li", "2i", 0.0983, 1.0018, 0.2997], ["Li", "2i", 0.2156, 0.2406, 0.9881], ["Zr", "2i", 0.1668, 0.6246, 0.1294], ["Zr", "2i", 0.3617, 0.8834, 0.8665], ["Zr", "2i", 0.3987, 0.5522, 0.7091], ["Zr", "2i", 0.4365, 0.1622, 0.5539], ["F", "2i", 0.0016, 0.7753, 0.1524], ["F", "2i", 0.0867, 0.796, 0.9399], ["F", "2i", 0.1005, 0.4852, 0.7956], ["F", "2i", 0.1354, 0.4322, 0.0037], ["F", "2i", 0.1305, 0.95, 0.7882], ["F", "2i", 0.1748, 0.5069, 0.5692], ["F", "2i", 0.1577, 0.0837, 0.6274], ["F", "2i", 0.2063, 0.1816, 0.4353], ["F", "2i", 0.2333, 0.7173, 0.718], ["F", "2i", 0.2523, 0.7498, 0.4986], ["F", "2i", 0.2892, 0.3952, 0.3531], ["F", "2i", 0.3335, 0.7484, 0.2858], ["F", "2i", 0.3557, 0.0401, 0.2059], ["F", "2i", 0.3645, 0.0693, 0.9878], ["F", "2i", 0.374, 0.9818, 0.4168], ["F", "2i", 0.3572, 0.3479, 0.6285], ["F", "2i", 0.3964, 0.5174, 0.1868], ["F", "2i", 0.4548, 0.6949, 0.0599], ["F", "2i", 0.4599, 0.2817, 0.145]], "relaxed_in": "r²SCAN", "starting_structure": "a measured one from the Crystallography Open Database"}, "ground_state": {"method": "r²SCAN", "program": "dft", "energy_above_hull_meV_per_atom": 21, "magnetic_order": "none"}, "notes_on_the_results": {"notes": ["Without the coupling, neither edge is a threefold level that lies clear of the other bands, so no split-off energy is given."]}, "run_times": {"this_property": ["r²SCAN+SOC single point with band energies (52 atoms, 20 k-points, with a search for the band edges over many further k-points): 61 s on 16 vCPUs (AMD EPYC)."]}}